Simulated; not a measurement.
{"formula": "(NH4)2C8O4F4", "space_group": "C2/m", "property": "orbital make-up of the electronic states", "method": {"name": "r²SCAN+rVV10, with Löwdin's projections of the states", "program": "our DFT code", "known_error": "In our tests on 61 crystals, our DFT code and VASP agreed within 0.05 eV on a centre and 1 point on a share nine times in ten, but another choice of orbitals often changes a share by 10 to 60% of itself, and typically moves a centre by 0.1 eV, or by 0.3 for an early metal's d and 0.7 for a metal's p."}, "notes": ["Our DFT code projects the states on free atoms' orbitals, made orthogonal by Löwdin's method, and our own script averages over energy, so counts and shares are approximate.", "A shell's centre is the mean energy of the middle 80% of its filled states, over all its element's atoms, and its marks are the means around their 10% and 90% points. Its count includes its share of the bonds, so a formally empty shell has one too.", "Energies are from the valence-band top, and states are counted down to −12 eV. A shell may have gaps between its marks, so its centre is a mean and needn't be a level. Weight in a distant band can pull a mark far out, and the centre too.", "The shares of the highest filled and the lowest empty state are means over any states that are degenerate with them. Those within 0.3 eV can differ, since a flatter band nearby can outweigh that state.", "The rest of the states lies in shells that aren't named, such as most elements' outer s, or in no orbital, as between the atoms.", "The remaining notes are on the crystal's structure and ground state.", "In a crystal of molecules, the gap in r²SCAN+rVV10 was typically 35 to 45% narrower than by G₀W₀ in our tests."], "caution": "Some of these results are doubtful; see the notes after them.", "structure": {"cell": {"a": 6.636, "b": 19.613, "c": 3.515, "beta": 92.63}, "sites": [["C", "4g", 0, 0.0726, 0], ["C", "4g", 0, 0.1495, 0], ["C", "8j", 0.1688, 0.0353, 0.1248], ["H", "8j", 0.0742, 0.2619, 0.6949], ["H", "8j", 0.1057, 0.3228, 0.3688], ["O", "8j", 0.1568, 0.1789, 0.8998], ["N", "4h", 0, 0.2939, 0.5], ["F", "8j", 0.1653, 0.433, 0.7374]], "relaxed_in": "r²SCAN+rVV10", "starting_structure": "a measured one from the Crystallography Open Database"}, "values": {"filled_shells": {"C 2p": {"electrons_per_atom": 2.3, "centre_eV": -5.65, "lower_mark_eV": -10.2, "upper_mark_eV": -0.5}, "H 1s": {"electrons_per_atom": 0.5, "centre_eV": -7.41, "lower_mark_eV": -8.4, "upper_mark_eV": -6.3}, "O 2p": {"electrons_per_atom": 4.7, "centre_eV": -2.67, "lower_mark_eV": -6.8, "upper_mark_eV": -0.6}, "N 2p": {"electrons_per_atom": 4.2, "centre_eV": -7.13, "lower_mark_eV": -8.1, "upper_mark_eV": -4.9}, "F 2p": {"electrons_per_atom": 5.3, "centre_eV": -5.86, "lower_mark_eV": -9.2, "upper_mark_eV": -3.1}}, "shares_within_0.3_eV_of_the_valence_band_top_percent": {"C 2p": 61, "F 2p": 19, "O 2p": 18, "the rest": 1}, "shares_within_0.3_eV_of_the_conduction_band_bottom_percent": {"C 2p": 73, "O 2p": 19, "F 2p": 3, "the rest": 5}, "shares_of_the_highest_filled_state_percent": {"O 2p": 50, "C 2p": 44, "F 2p": 4, "N 2p": 1, "the rest": 1}, "shares_of_the_lowest_empty_state_percent": {"C 2p": 73, "O 2p": 19, "F 2p": 3, "the rest": 5}}, "ground_state": {"method": "r²SCAN+rVV10", "program": "our DFT code", "energy_above_hull_meV_per_atom": 203, "magnetic_order": "none"}, "notes_on_the_results": {"notes": ["What a shell has below the lowest energy that is counted, as in the 2s bands of N, O and F, is left out, so its count can be short. That limit may run through a band here, so the marks and centres of C 2p may depend on it.", "The remaining notes are on the crystal's structure and ground state.", "Its volume ends 6% smaller than in the measured structure from which it began. The calculation leaves out thermal and zero-point expansion."]}, "run_times": {"this_property": ["Our DFT code, r²SCAN+rVV10 single point with density of states (26 atoms, 112 k-points, 1,296-point k-mesh for the density of states): 45 s on 16 vCPUs (Intel Xeon)."]}}